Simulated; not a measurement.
{"formula": "Sr2CoTcO6", "space_group": "P-1", "property": "altermagnetism and spin splitting", "method": {"name": "r²SCAN+U (U = 2.3 eV on Co)", "program": "dft", "known_error": "Its classing of a given order agreed with a second analysis for all 137 antiferromagnets in our tests, so it is as sure as the calculated order and structure."}, "notes": ["These values belong to the calculated collinear order, which may well not be the real one, and another order would have others.", "The remaining notes are on the crystal's structure and ground state.", "r²SCAN+U can choose the wrong magnetic order, or give one to a crystal that really has none.", "With a U, an order of the d orbitals can distort a crystal far more than it really does."], "caution": "The crystal's structure or ground state is in some doubt; see the notes after the results.", "structure": {"cell": {"a": 5.504, "b": 5.52, "c": 5.557, "alpha": 119.1, "beta": 119.24, "gamma": 90.36}, "sites": [["Sr", "2i", 0.2518, 0.7502, 0.5019], ["Co", "1a", 0, 0, 0], ["Tc", "1e", 0.5, 0.5, 0], ["O", "2i", 0.2228, 0.2974, 0.9966], ["O", "2i", 0.2525, 0.2728, 0.5195], ["O", "2i", 0.3027, 0.7907, 0.0195]], "relaxed_in": "r²SCAN+U (U = 2.3 eV on Co)", "starting_structure": "a calculated one, made by putting other elements into a structure from the Materials Project or the Crystallography Open Database and relaxing it with the learned potential PET-OMat"}, "values": {"is_altermagnet": false, "largest_spin_moment_within_a_sphere_μB": 2.62}, "ground_state": {"method": "r²SCAN+U", "program": "dft", "energy_above_hull_meV_per_atom": 0, "magnetic_order": "antiferromagnetic"}, "notes_on_the_results": {"notes": ["In the calculated order, spins are parallel out to 5.52 Å, and opposed in all of the Co–Co pairs at 5.56 Å and in all at 5.59 Å. The real crystal's pattern can be another.", "It isn't an altermagnet, since a translation takes one spin's atoms to the other's, which makes the two spins' bands the same at every k-point. None of the orders that were searched is one.", "The remaining notes are on the crystal's structure and ground state.", "The crystal's relaxation began in space group I4/m with 10 atoms in the primitive cell, and didn't keep that symmetry.", "The crystal has moments on Tc, which has no U, and in our tests on such compounds so narrow a gap in r²SCAN+U was typically a seventh of HSE06's."]}}